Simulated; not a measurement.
{"material": "amorphous Zr₀.₇Sc₀.₃O₁.₁₃N₀.₄₈ on GaN", "family": "amorphous insulators on GaN and silicon carbide", "design": {"channel": "GaN", "host": "Zr", "guest": "Sc", "share": 0.3, "nitrogen": 0.3}, "what": "one cell of amorphous Zr₀.₇Sc₀.₃O₁.₁₃N₀.₄₈", "formula": "Sc12Zr28N20O44", "method": "Quenched from the melt with the learned potential PET-MAD, which also gave the vibrations, and relaxed with its cell in r²SCAN (our DFT code). The gap with vibrations is from one snapshot, so its difference from the gap at rest is noisy. A gap is at Γ. It passes over one filled level for every 20 anions, and up to as many empty ones that are spread over fewer than ten atoms. The optical permittivity is from r²SCAN in VASP.", "check_against_measurements": {"summary": "Barriers for holes were compared with 18 photoemission values from three groups, mostly of simple oxides on GaN. A change of insulator within one group's values was 0.63 eV off, against 1.03 eV for predicting no change, but among the metal oxides alone it was hardly better than predicting no change. Barriers for electrons failed the same check (1.6 eV off, no better than no change), and oxynitrides, the interface's own dipole and the other properties are unchecked.", "properties": {"barrier for holes": {"bar": "missed, with an error in a change of 0.63 eV, where 0.5 was allowed and predicting no change gives 1.03", "least_change_taken_as_resolved": "0.65 eV"}}, "failed": {"barrier for electrons": "an error in a change of 1.63 eV, against a bar of 0.50 and 1.60 for predicting no change"}}, "caveats": ["The hybrid's gaps of these glasses can miss those of real films by about 2 eV either way. Silica's is 9.9 eV against a measured 8.9 (Afanas'ev and Stesmans, 2000), and MgO's barriers on GaN are 2.3 eV for holes and 0.1 for electrons, against a measured 1.2 and 2.8 (Supardan and colleagues, 2019)."], "caution": "Some of these results are doubtful; see the notes after them.", "quench_ps": 13.8, "partly_crystallised": false, "density_g_cm3": 4.954, "optical_permittivity_zz": 5.539, "gap_ev": {"r2scan": 3.135, "hse06": 3.97, "dielectric_dependent_pbe0": 4.161, "dielectric_dependent_pbe0_with_vibrations": 3.976}, "cations": {"Sc": {"anions_around": 5.833, "median_bond_angstrom": 2.122}, "Zr": {"anions_around": 6.143, "median_bond_angstrom": 2.146}}, "largest_force_left_ev_angstrom": 0.032, "structure_from_learned_potential": {"lattice_angstrom": [[11.08, 0.0, 0.0], [0.0, 11.08, 0.0], [0.0, 0.0, 11.08]], "sites_fractional": [["N", 0.9075, 0.0658, 0.8861], ["Sc", 0.6933, 0.5905, 0.6713], ["Zr", 0.2901, 0.2139, 0.7223], ["O", 0.9551, 0.0988, 0.5108], ["Sc", 0.6707, 0.928, 0.6835], ["O", 0.656, 0.9476, 0.4874], ["O", 0.1551, 0.0149, 0.4004], ["Sc", 0.2941, 0.3853, 0.4829], ["O", 0.8138, 0.4909, 0.7834], ["O", 0.8128, 0.685, 0.2898], ["Zr", 0.733, 0.1337, 0.8727], ["O", 0.767, 0.2755, 0.4705], ["N", 0.0574, 0.4334, 0.9993], ["O", 0.9317, 0.4161, 0.5573], ["Zr", 0.2293, 0.6205, 0.6815], ["Zr", 0.4947, 0.9626, 0.9611], ["O", 0.5459, 0.4244, 0.0286], ["O", 0.6557, 0.9657, 0.8656], ["Zr", 0.3229, 0.1652, 0.2297], ["O", 0.1867, 0.044, 0.168], ["O", 0.8037, 0.2832, 0.9797], ["Zr", 0.5875, 0.0955, 0.2169], ["N", 0.2615, 0.4333, 0.7248], ["Zr", 0.0607, 0.3941, 0.6836], ["N", 0.759, 0.1163, 0.6753], ["O", 0.5921, 0.7351, 0.3597], ["O", 0.3697, 0.8524, 0.5355], ["O", 0.762, 0.1146, 0.2612], ["O", 0.4095, 0.3071, 0.8409], ["O", 0.9124, 0.94, 0.1198], ["Zr", 0.1722, 0.619, 0.3421], ["Zr", 0.486, 0.6217, 0.9625], ["Zr", 0.2075, 0.078, 0.9722], ["O", 0.4336, 0.3061, 0.572], ["O", 0.6501, 0.2979, 0.7991], ["N", 0.8881, 0.8883, 0.6339], ["O", 0.8324, 0.6484, 0.5561], ["Zr", 0.2469, 0.8993, 0.2697], ["N", 0.7857, 0.5609, 0.0428], ["Zr", 0.777, 0.3149, 0.6524], ["Zr", 0.4688, 0.0213, 0.4974], ["O", 0.2005, 0.5427, 0.5026], ["N", 0.318, 0.8331, 0.1055], ["N", 0.4912, 0.2618, 0.2161], ["O", 0.9383, 0.2712, 0.7476], ["Zr", 0.7101, 0.4301, 0.9285], ["Sc", 0.4719, 0.2561, 0.0063], ["O", 0.5689, 0.9262, 0.1331], ["Zr", 0.4721, 0.4286, 0.7069], ["Zr", 0.2145, 0.7565, 0.9793], ["Sc", 0.7745, 0.0858, 0.4567], ["O", 0.5024, 0.9739, 0.6747], ["Zr", 0.7504, 0.7859, 0.4494], ["Zr", 0.9484, 0.0593, 0.7024], ["N", 0.5166, 0.6164, 0.1509], ["Zr", 0.5864, 0.3419, 0.4291], ["O", 0.5791, 0.544, 0.8188], ["O", 0.2609, 0.7717, 0.7856], ["Zr", 0.1047, 0.1859, 0.4376], ["Zr", 0.0316, 0.9028, 0.4871], ["N", 0.0649, 0.5763, 0.7693], ["N", 0.4082, 0.0128, 0.3091], ["N", 0.3109, 0.5856, 0.95], ["N", 0.0364, 0.7227, 0.0515], ["Zr", 0.9443, 0.7917, 0.2218], ["Sc", 0.932, 0.1041, 0.1972], ["O", 0.3251, 0.0908, 0.582], ["O", 0.3007, 0.3297, 0.0772], ["Sc", 0.4645, 0.7078, 0.4939], ["O", 0.1202, 0.9885, 0.6587], ["O", 0.0413, 0.2035, 0.0965], ["Zr", 0.9499, 0.7111, 0.6797], ["Sc", 0.1045, 0.3728, 0.1902], ["Zr", 0.2282, 0.4184, 0.9214], ["Sc", 0.8853, 0.4051, 0.3848], ["Sc", 0.9478, 0.8891, 0.949], ["Zr", 0.295, 0.9303, 0.6954], ["N", 0.3367, 0.0417, 0.8388], ["N", 0.096, 0.7885, 0.3245], ["N", 0.8803, 0.9025, 0.3726], ["O", 0.5803, 0.1543, 0.4205], ["Sc", 0.9829, 0.26, 0.9381], ["O", 0.4454, 0.4596, 0.3758], ["N", 0.1607, 0.2285, 0.8597], ["Zr", 0.6948, 0.5797, 0.1995], ["N", 0.6338, 0.4389, 0.5882], ["N", 0.2289, 0.2873, 0.3318], ["O", 0.2435, 0.516, 0.2124], ["O", 0.4934, 0.7906, 0.9146], ["Sc", 0.4778, 0.7863, 0.2164], ["O", 0.6256, 0.7484, 0.606], ["O", 0.8856, 0.7442, 0.8494], ["O", 0.7094, 0.4374, 0.3098], ["O", 0.1244, 0.9218, 0.9281], ["Zr", 0.9564, 0.5887, 0.9496], ["O", 0.605, 0.1317, 0.0201], ["O", 0.0228, 0.5033, 0.3009], ["Zr", 0.4146, 0.4489, 0.1936], ["O", 0.3384, 0.7268, 0.337], ["O", 0.978, 0.2603, 0.3161], ["O", 0.3799, 0.0998, 0.0559], ["O", 0.1014, 0.7478, 0.5817], ["O", 0.4145, 0.5896, 0.6252], ["N", 0.1632, 0.276, 0.5823]]}, "structure_after_r2scan": {"lattice_angstrom": [[11.111, 0.039, 0.055], [0.039, 11.152, 0.112], [0.055, 0.112, 11.033]], "sites_fractional": [["N", 0.9051, 0.0603, 0.8823], ["Sc", 0.6879, 0.5895, 0.6643], ["Zr", 0.2924, 0.2145, 0.7245], ["O", 0.9529, 0.0982, 0.5047], ["Sc", 0.6647, 0.9263, 0.6819], ["O", 0.6548, 0.9523, 0.4867], ["O", 0.1525, 0.0123, 0.3989], ["Sc", 0.2936, 0.3865, 0.4806], ["O", 0.8093, 0.4929, 0.7733], ["O", 0.8082, 0.6921, 0.2843], ["Zr", 0.7334, 0.1332, 0.8723], ["O", 0.7684, 0.2777, 0.4709], ["N", 0.0593, 0.4275, 0.0031], ["O", 0.9321, 0.4162, 0.5571], ["Zr", 0.2236, 0.6229, 0.6777], ["Zr", 0.4922, 0.9656, 0.9618], ["O", 0.5491, 0.4255, 0.0254], ["O", 0.6485, 0.9702, 0.8612], ["Zr", 0.3253, 0.1645, 0.2272], ["O", 0.1944, 0.0416, 0.1706], ["O", 0.8038, 0.2817, 0.9781], ["Zr", 0.5917, 0.095, 0.2162], ["N", 0.2611, 0.436, 0.725], ["Zr", 0.0581, 0.3938, 0.6856], ["N", 0.7582, 0.1172, 0.6715], ["O", 0.589, 0.7439, 0.3612], ["O", 0.3589, 0.8598, 0.5288], ["O", 0.7649, 0.1148, 0.2633], ["O", 0.4091, 0.3095, 0.842], ["O", 0.9225, 0.9417, 0.1211], ["Zr", 0.1715, 0.6168, 0.3383], ["Zr", 0.4885, 0.6217, 0.9601], ["Zr", 0.2064, 0.0769, 0.9744], ["O", 0.4309, 0.3094, 0.5751], ["O", 0.6527, 0.2969, 0.8002], ["N", 0.8817, 0.8851, 0.6343], ["O", 0.8281, 0.651, 0.5516], ["Zr", 0.2521, 0.8981, 0.2796], ["N", 0.7913, 0.5555, 0.0393], ["Zr", 0.7778, 0.3176, 0.652], ["Zr", 0.4667, 0.028, 0.4964], ["O", 0.1968, 0.5425, 0.5008], ["N", 0.317, 0.8337, 0.1103], ["N", 0.4939, 0.2591, 0.2097], ["O", 0.9361, 0.2721, 0.7509], ["Zr", 0.7131, 0.4296, 0.9245], ["Sc", 0.477, 0.258, 0.0057], ["O", 0.5679, 0.9271, 0.1314], ["Zr", 0.4657, 0.4324, 0.7058], ["Zr", 0.2215, 0.7567, 0.9825], ["Sc", 0.7706, 0.0917, 0.4614], ["O", 0.4944, 0.9671, 0.6707], ["Zr", 0.7478, 0.7904, 0.4476], ["Zr", 0.9419, 0.0548, 0.6987], ["N", 0.5224, 0.6155, 0.1493], ["Zr", 0.588, 0.3448, 0.4293], ["O", 0.577, 0.5434, 0.8148], ["O", 0.2613, 0.7686, 0.7829], ["Zr", 0.111, 0.1824, 0.4466], ["Zr", 0.0303, 0.9004, 0.487], ["N", 0.0623, 0.5735, 0.7717], ["N", 0.4131, 0.0138, 0.3093], ["N", 0.3147, 0.5816, 0.9598], ["N", 0.0432, 0.7198, 0.0568], ["Zr", 0.9483, 0.7923, 0.2242], ["Sc", 0.9395, 0.095, 0.2142], ["O", 0.3206, 0.096, 0.5793], ["O", 0.3022, 0.3291, 0.0791], ["Sc", 0.4607, 0.7181, 0.4946], ["O", 0.1162, 0.9882, 0.6526], ["O", 0.0397, 0.191, 0.0984], ["Zr", 0.9414, 0.7074, 0.6826], ["Sc", 0.1068, 0.3697, 0.1945], ["Zr", 0.2305, 0.418, 0.923], ["Sc", 0.8885, 0.4012, 0.3837], ["Sc", 0.9535, 0.8887, 0.9508], ["Zr", 0.2904, 0.9312, 0.6939], ["N", 0.3339, 0.0438, 0.8346], ["N", 0.0981, 0.788, 0.3296], ["N", 0.8822, 0.9039, 0.3705], ["O", 0.5796, 0.1597, 0.4231], ["Sc", 0.9836, 0.2572, 0.9433], ["O", 0.4452, 0.4539, 0.3708], ["N", 0.1606, 0.2294, 0.8623], ["Zr", 0.701, 0.5793, 0.1962], ["N", 0.6311, 0.439, 0.5852], ["N", 0.2314, 0.2821, 0.3348], ["O", 0.2456, 0.5104, 0.2149], ["O", 0.4845, 0.7932, 0.9202], ["Sc", 0.4791, 0.7838, 0.2128], ["O", 0.6216, 0.7514, 0.6058], ["O", 0.8916, 0.7438, 0.8561], ["O", 0.7133, 0.439, 0.3099], ["O", 0.1289, 0.9205, 0.9286], ["Zr", 0.9636, 0.5889, 0.9565], ["O", 0.6061, 0.1307, 0.0204], ["O", 0.0228, 0.5036, 0.2982], ["Zr", 0.417, 0.4487, 0.189], ["O", 0.3402, 0.7242, 0.3369], ["O", 0.9861, 0.2608, 0.3189], ["O", 0.3801, 0.1029, 0.0499], ["O", 0.094, 0.7459, 0.5871], ["O", 0.4099, 0.5936, 0.6214], ["N", 0.1638, 0.2795, 0.5863]]}, "notes_on_the_results": {"known_limit": "Against 12 measured cases on GaN and SiC, ten of this method's conduction edges were within about 0.8 eV, as often high as low. MgO's was about 3 eV too low, and that of an oxide of Al and Ti 1.5 eV too high. So a change in the barrier for electrons between insulators was no better than predicting none. "}, "run_times": ["r²SCAN and HSE06 on the channel's crystal in our DFT code (4 atoms): 11 s on 16 vCPUs (Intel Xeon).", "melt, quench and vibrations of the glass with PET-MAD, 6 runs (104 atoms): 1,438 to 1,556 s each on 4 vCPUs (AMD EPYC).", "r²SCAN relaxation of the glass in our DFT code, 6 runs (104 atoms): 113 to 595 s each on 16 vCPUs (AMD EPYC, Intel Xeon).", "levels of the glass in our DFT code, once with HSE06 and twice with dielectric-dependent PBE0, 6 runs (104 atoms): 227 to 418 s each on 16 vCPUs (AMD EPYC, Intel Xeon).", "melt and quench of the insulator on the channel with PET-MAD, 10 runs (288 atoms): 774 to 1,894 s each on 16 vCPUs (AMD EPYC).", "r²SCAN relaxation of the stack in our DFT code, 10 runs (378 atoms): 366 to 869 s each on 16 vCPUs (AMD EPYC, Intel Xeon)."]}